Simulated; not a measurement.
{"material": "amorphous In₅₁Ge₂₂Si₁₄Zn₁₃ oxide", "nominal_atomic_percent": {"Ge": 8.41, "In": 19.5, "O": 61.76, "Si": 5.35, "Zn": 4.97}, "how_its_cells_were_made": "The learned potential PET-MAD-S 1.6 cooled 6 melts of about 102 atoms (starting temperature 3100 to 3700 K) at 68 to 82 K/ps, with its pressure corrected to DFT's, to 45% of their starting temperature, and then to 300 K in a few ps. VASP, in r²SCAN+rVV10 without spin, then relaxed each glass's atoms and volume at 0 K. Springs kept the hot anions from pairing. So fast a quench leaves more disorder than a real glass has, and the composition may really crystallise or unmix.", "cell": "Number 2 of 6. One cell's values scatter about the glass's.", "atoms_in_the_cell": {"Ge": 8, "In": 20, "O": 63, "Si": 6, "Zn": 5}, "structure": {"method": "A learned potential's quench, last relaxed in r²SCAN+rVV10 by our DFT code.", "cubic_cell_side_angstrom": 10.957, "positions_angstrom": {"Ge": [[10.86, 3.75, 7.78], [8.27, 2.89, 5.69], [6.06, 4.39, 7.63], [3.34, 9.07, 8.23], [3.21, 0.81, 6.77], [2.73, 1.95, 3.59], [10.83, 5.88, 5.09], [4.64, 7.18, 4.07]], "In": [[10.48, 9.21, 3.2], [8.15, 6.67, 4.13], [8.17, 10.41, 0.89], [0.5, 6.43, 1.72], [4.93, 0.08, 9.51], [2.21, 8.23, 5.52], [2.84, 4.43, 5.56], [3.6, 6.36, 0.37], [3.37, 3.67, 8.76], [9.18, 9.76, 6.14], [2.84, 9.26, 2.47], [0.22, 1.35, 5.51], [1.51, 1.22, 0.3], [6.3, 2.99, 0.01], [9.5, 3.47, 0.02], [1.16, 6.42, 8.39], [8.27, 6.38, 0.57], [0.83, 9.14, 10.87], [10.03, 1.75, 2.69], [5.19, 0.53, 2.03]], "O": [[10.92, 10.24, 5.17], [10.5, 2.54, 9.05], [1.35, 8.31, 3.6], [6.97, 10.82, 2.66], [5.09, 9.13, 8.25], [4.46, 4.13, 6.89], [3.62, 1.45, 8.36], [6.83, 1.9, 5.85], [8.18, 7.24, 9.6], [8.82, 3.31, 2.14], [3.63, 3.46, 3.88], [7.67, 4.04, 4.45], [6.52, 6.1, 7.7], [3.91, 8.78, 4.25], [2.55, 1.87, 5.53], [10.38, 8.22, 1.28], [10.13, 5.46, 0.47], [9.78, 10.79, 2.07], [4.27, 4.27, 0.65], [0.97, 1.7, 3.61], [2.63, 10.05, 6.86], [10.9, 7.99, 9.32], [9.0, 9.76, 9.94], [10.93, 2.37, 0.93], [2.74, 2.34, 1.76], [2.0, 4.98, 1.47], [1.61, 10.44, 1.33], [2.15, 7.72, 0.93], [3.53, 6.38, 5.17], [0.66, 6.96, 6.24], [4.78, 0.38, 6.1], [8.74, 8.69, 4.28], [8.97, 8.31, 7.55], [10.05, 3.11, 6.38], [6.21, 3.22, 2.27], [3.6, 0.43, 3.31], [0.45, 0.13, 9.8], [0.92, 4.54, 4.8], [9.17, 5.86, 5.76], [9.57, 0.4, 7.75], [8.01, 1.51, 10.79], [7.16, 10.24, 5.91], [2.96, 9.78, 9.77], [10.29, 6.41, 3.49], [1.61, 4.16, 7.51], [4.94, 1.39, 0.18], [5.33, 7.39, 10.69], [9.2, 1.66, 4.66], [4.53, 6.36, 2.51], [2.75, 5.64, 9.53], [7.7, 4.48, 10.67], [6.34, 9.9, 10.67], [4.77, 9.29, 1.61], [6.3, 7.57, 4.47], [1.06, 1.23, 7.42], [6.5, 0.62, 8.16], [7.7, 3.87, 7.19], [5.48, 3.67, 9.14], [7.5, 5.57, 2.46], [2.71, 7.61, 7.59], [10.27, 5.28, 8.38], [7.32, 8.19, 1.34], [2.23, 3.02, 10.39]], "Si": [[2.72, 3.7, 0.84], [10.89, 0.96, 8.52], [7.55, 3.97, 2.83], [5.9, 8.63, 0.65], [6.32, 0.53, 6.53], [9.28, 8.38, 9.14]], "Zn": [[6.13, 7.58, 8.84], [6.91, 9.51, 4.06], [8.16, 0.52, 9.13], [8.53, 6.03, 7.62], [4.71, 4.44, 2.63]]}}, "density": {"method": "The volume that VASP's r²SCAN+rVV10 gave after the learned potential's quench.", "known_error": "It was 4% from the measured density (root mean square) in 45 oxide glasses and dense films.", "g_per_cm3": 5.53}, "thermal_conductivity": {"method": "Calculated by the harmonic theory of Allen and Feldman, in r²SCAN+rVV10 without spin, by our plane-wave PAW DFT code. That relaxed the cell's atoms again at its volume, to 0.003 eV/Å, and found its force constants by perturbation theory, at 500 eV and Γ. They were interpolated to 4×4×4 wavevectors, with the long-ranged forces of the Born charges. A mode's diffusivity sums its couplings to the others by the heat flux, and we gave that sum's delta function a Gaussian's standard deviation of 1.1 meV, which is four spacings of the lower half of the modes. The modes have Bose–Einstein statistics, and the structure is frozen at every temperature. Anharmonicity, the long free paths of sound waves, any electrons' heat and a film's interfaces are left out.", "known_error": "It usually reads low, and it failed its check on films. For about 55 bulk oxide glasses at room temperature, it gave a median 0.8 of the measured value, and 0.65 to 1.1 for eight in ten. About a quarter of those were measured as diffusivities, which we multiplied by our own heat capacities. For 19 oxide and nitride films the median was 0.8 too, but that range was 0.5 to 1.6, and it predicted the changes between one laboratory's films no better than assuming none. In–Zn and In–Ga–Zn oxides read 0.45 to 0.75, and no oxide of Hf or Zr could be checked. Other temperatures are nearly unchecked, and the cold values can be much lower still, as Si₃N₄'s was at 100 K.", "at_300_k_w_per_m_k": 0.642, "along_x_y_and_z_at_300_k_w_per_m_k": [0.689, 0.616, 0.62], "by_temperature_w_per_m_k": {"100 K": 0.386, "150 K": 0.494, "200 K": 0.563, "250 K": 0.609, "300 K": 0.642, "400 K": 0.682, "500 K": 0.704, "600 K": 0.718}}, "dielectric_response": {"method": "Perturbation theory in r²SCAN+rVV10 by our DFT code, on a shifted 2×2×2 mesh, with the ions' part from the harmonic modes at Γ. One soft mode can dominate that part in a cell.", "known_error": "These weren't themselves checked against measurements. In 356 oxide cells both constants were a median 2% above those of a method in VASP, whose static constant erred by about 25% against measured oxides. That one was 1.6 to 1.8 times too high for five of nine films with much La or Zr, and only 0.4 to 0.6 of the four highest measured constants, those of Nb₂O₅, SrTa₂O₆, LaLuO₃ and a bismuth borate.", "electronic_dielectric_constant": 3.66, "static_dielectric_constant": 12.0, "mean_born_charges_e": {"Ge": 3.44, "In": 3.25, "O": -1.95, "Si": 3.22, "Zn": 2.21}}, "run_times": ["r²SCAN+rVV10 relaxation, perturbation theory with a field and Allen–Feldman sums in our DFT code (102 atoms): 672 s on 16 vCPUs (AMD EPYC)."]}